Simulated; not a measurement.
{"formula": "CuAuTeSe3", "space_group": "P2_1/m", "property": "plasma frequency and Fermi velocity", "method": {"name": "r²SCAN", "program": "The DFT code and BoltzTraP2 26.3.1", "known_error": "In our tests on 28 metals, its plasma frequencies missed the measured ones by 13% in the median and were mostly too high, most of all in the magnets Fe and FeSn, at 1.7 and 2.6 times the measured."}, "notes": ["The remaining notes are on the crystal's structure and ground state.", "The ground state's two gaps alone don't show whether spin–orbit coupling has inverted the bands.", "r²SCAN puts Cu's and Ag's filled d levels too high, so such a compound's gap is typically 0.6 to 1.1 eV too narrow, and can close."], "caution": "Some of these results are doubtful; see the notes after them.", "structure": {"cell": {"a": 4.752, "b": 7.524, "c": 8.282, "beta": 96.91}, "sites": [["Cu", "2e", 0.4282, 0.25, 0.3453], ["Au", "2a", 0, 0, 0], ["Te", "2e", 0.6301, 0.25, 0.069], ["Se", "2e", 0.5705, 0.25, 0.6304], ["Se", "4f", 0.106, 0.5036, 0.3043]], "relaxed_in": "r²SCAN", "starting_structure": "a calculated one, made by putting other elements into a structure from the Materials Project or the Crystallography Open Database and relaxing it with the learned potential PET-OMat"}, "values": {"plasma_frequency_eV": null, "rms_fermi_velocity_1e5_m_per_s": null, "resistivity_times_mean_free_path_1e-16_ohm_m2": null}, "ground_state": {"method": "r²SCAN", "program": "dft", "energy_above_hull_meV_per_atom": 45, "magnetic_order": "none"}, "notes_on_the_results": {"notes": ["BoltzTraP2 interpolated the bands from 536 irreducible k-points. The sums over the Fermi surface are at 300 K, without spin–orbit coupling. The plasma frequency is Drude's, unscreened. All electrons are taken to have one mean free path λ, which isn't calculated. Correlations that make electrons heavier are left out. The figures below failed a check, so they are only a guide, and aren't given as values.", "The plasma frequency is 0.24 eV at 2° from [10−1], 0.23 at 28° from [101] and 0.20 along b, with a root mean square of 0.22. The root-mean-square velocity is 1.90 × 10⁵ m/s. On their own k-mesh, these sums have 0.013 states per eV and atom at the Fermi level.", "The resistivity times λ is 1800 × 10⁻¹⁶ Ω m² at 25° from a, 1900 along [101] and 2500 along b, with a harmonic mean of 2000. A product of over 999 isn't given as a value, since it is only rough, and the k-mesh's noise can make it far too low.", "With under 0.02 states per eV and atom at the Fermi level the sums are unsure, since the k-meshes may miss or misjudge such small pockets of carriers. The valence and conduction bands overlap by next to nothing, if at all, so the number of carriers depends strongly on the temperature.", "A plasma frequency under 0.2 eV may be mostly the k-mesh's noise."]}, "run_times": {"this_property": ["r²SCAN single point with band energies, 5 runs (12 atoms, 160 k-points): from 19 s (bands at 84 k-points) to 50 s (bands at 536 k-points) on 16 vCPUs (AMD EPYC), summing to 2.7 min.", "BoltzTraP2, band interpolation and Boltzmann transport, 3 runs (12 atoms, 3 bands): from 3 s (84 irreducible k-points) to 4 s (536 irreducible k-points) on 4 vCPUs (AMD EPYC), summing to 10 s.", "Together these used 44 vCPU-minutes."]}}